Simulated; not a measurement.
{"material": "amorphous SiO₂/largely crystalline HfO₂ with an oxide layer of 75% Ac and 25% Gd", "family": "dipole layers between amorphous silica and largely crystalline hafnia", "design": {"dopant": "Gd", "codopant": "Ac", "share": 75}, "added_cations_1e14_per_cm2": {"Ac": 5.44, "Gd": 1.81}, "method": "Learned potentials made this structure. NEP89 quenched the two films, and PET-MAD relaxed them, and then, with every mass set to 25 u, melted the middle of the stack at 5000 K, held it at 3200 K for 4.5 ps, cooled it to 1400 K in 9 ps and then to 100 K, and relaxed it. r²SCAN in VASP at 420 eV (PAW, Γ point, dipole correction) then relaxed it for up to 12 steps, towards 0.12 eV/Å. Atoms tagged 0 stayed where the potentials put them, and those tagged 2 moved as one body. A threshold shift is the vacuum step of a blank, which is the same stack with a layer of HfO₂, less this stack's. The learned potential is poor for open 4f shells, so it melted Y in place of Gd, and only the DFT relaxation tells the two apart. There Gd is trivalent, with its 4f electrons held in the core, so their levels are left out of the gap. Our DFT code has no PAW file of Eu, Gd or Yb with 4f in the core, so VASP calculated these cells. The undoped ones are our DFT code's.", "check_against_measurements": "This method missed its check: for six elements, differences between mean shifts were 0.32 V off, where 0.25 was allowed and predicting no change gives 0.44. That supports a large change's direction, and not its size. The other quantities are unchecked. No measured shift was compared for Ac. Measured with Gd alone, in other stacks: about −0.35 V from a cap of unknown dose, though +0.11 V without the gate's silicon overlayer (Caraveo-Frescas et al., Applied Physics Letters, 2012).", "limits": "There is no silicon channel, gate metal or fixed charge, and the layer was put at the interface by hand. The potentials have no explicit long-range electrostatics. PET-MAD's energies favour large dipoles more than r²SCAN's do, so it probably exaggerates differences between layers. The slab's free faces can set its gap. The melt's height is fixed by an assumed volume for each oxide, which the added thickness mostly repeats.", "note": "This is one small glass. Its step scatters from glass to glass by 0.6 to 1.2 V, depending on the layer, so only the mean of many is a prediction. A state's shares are of its weight inside VASP's PAW spheres, and another division would give other shares.", "zero_of_the_shifts": "The blank only adds HfO₂ to HfO₂, which should shift nothing, yet its vacuum step lies 0.26 ± 0.05 V from that of the stack with no layer, for an unknown cause. So the zero of these shifts is unsure by about that much, and those from the blank were mostly more negative than the measured ones.", "threshold_shift_of_all_cells_V": {"mean": -0.62, "standard_error": 0.065, "cells": 128, "mean_from_the_stack_with_no_layer": -0.355}, "r2SCAN": {"vacuum_step_hafnia_less_silica_eV": -0.464, "slab_gap_eV": 4.116, "highest_filled_state_shares": {"O": 0.94, "Si": 0.0, "Hf": 0.06, "Gd": 0.0, "Ac": 0.0}, "lowest_empty_state_shares": {"O": 0.44, "Si": 0.24, "Hf": 0.08, "Gd": 0.15, "Ac": 0.1}, "threshold_shift_V": -0.638, "largest_force_left_eV_per_angstrom": 0.083, "dopants": {"Ac": {"effective_coordination_number": 5.79, "oxygen_bond_angstrom": 2.549, "share_of_its_oxygens_on_Si": 0.5, "share_of_its_oxygens_on_Hf": 0.67}, "Gd": {"effective_coordination_number": 4.62, "oxygen_bond_angstrom": 2.225, "share_of_its_oxygens_on_Si": 0.8, "share_of_its_oxygens_on_Hf": 0.4}}, "Si_O_Si_bridges": 39, "oxygens_on_one_Si": 18, "O_O_bonds": 0}, "structure_from_the_learned_potentials": {"cell_angstrom": [10.5, 10.5, 30.0], "elements": "O Si O Si O O Si Si O Si O Si O O O O Si O O O O Si Si O O O Si O O O O O Si O O O O Si O O O O Si O O Si Si Si O O O Si O O Si O O O O O O Si Si O O O O O Si Si Si Si O O O O O Hf O Hf O Hf O O O O Hf O O O Hf O O O Hf Hf O O O O O Hf O O O Hf O O O O O Hf Hf Hf Hf Hf Hf O O Hf O O O O Hf Hf O Hf O O Hf O Hf O O O O Hf Hf Hf O O O O Gd O O O Ac O O O Ac O O Ac Gd O O O Ac Ac Ac O", "tags": "11000111100000111010100001100110101010001001010000001100100111111111110012121112111122121221121111122122122212211212212221221212222211112212121111111111111111111111", "positions_angstrom": [[4.894, 3.372, 11.694], [6.393, 3.835, 11.158], [5.775, 4.204, 5.751], [0.482, 7.724, 6.395], [7.397, 4.171, 7.761], [2.796, 3.558, 10.128], [5.6, 0.236, 10.53], [6.952, 8.16, 15.172], [4.45, 6.618, 16.219], [7.151, 4.893, 6.314], [1.87, 5.605, 8.63], [2.647, 4.184, 8.64], [4.549, 8.046, 6.652], [10.038, 4.964, 7.626], [6.919, 2.926, 9.878], [1.633, 3.951, 14.064], [5.779, 6.822, 10.134], [0.224, 9.252, 5.85], [7.14, 7.87, 10.202], [6.677, 8.81, 7.765], [4.649, 1.48, 10.056], [1.114, 0.074, 6.303], [10.056, 5.0, 5.995], [2.691, 8.866, 8.556], [0.391, 0.531, 7.671], [9.379, 3.239, 14.908], [2.245, 5.439, 13.718], [0.072, 7.45, 7.97], [1.223, 1.496, 5.522], [10.359, 5.837, 10.205], [7.665, 1.335, 15.921], [8.544, 4.627, 5.49], [3.512, 8.763, 10.0], [0.797, 4.043, 5.514], [1.629, 5.967, 12.309], [3.434, 2.932, 5.806], [7.116, 10.457, 9.949], [5.918, 7.465, 7.284], [4.088, 4.281, 7.905], [10.306, 6.548, 5.512], [2.663, 1.672, 11.786], [8.363, 1.619, 7.856], [0.286, 5.98, 8.65], [9.731, 4.973, 12.575], [2.669, 10.062, 6.356], [5.03, 6.015, 14.817], [9.507, 0.617, 8.478], [7.537, 9.067, 9.111], [5.611, 6.534, 8.576], [2.092, 7.518, 6.343], [8.942, 9.605, 8.583], [4.738, 3.371, 6.708], [0.671, 0.239, 12.463], [9.794, 1.173, 10.008], [7.131, 2.637, 8.246], [1.788, 3.089, 7.768], [10.002, 7.614, 12.143], [5.706, 2.26, 7.479], [6.842, 6.506, 6.346], [6.293, 6.93, 14.206], [4.278, 7.378, 10.577], [8.988, 1.637, 14.967], [2.267, 0.118, 12.32], [6.213, 5.462, 10.886], [3.877, 5.662, 13.737], [2.661, 9.48, 11.185], [5.761, 0.15, 12.119], [4.858, 9.574, 9.699], [3.762, 2.513, 10.92], [0.04, 6.162, 11.827], [1.808, 2.898, 6.13], [3.081, 8.616, 6.99], [9.486, 4.258, 17.874], [1.971, 8.925, 24.506], [0.002, 8.0, 16.821], [5.471, 8.923, 24.502], [1.942, 2.249, 19.532], [0.956, 3.945, 18.859], [9.145, 10.357, 20.806], [3.722, 2.526, 24.068], [2.493, 7.647, 18.689], [8.168, 3.707, 19.288], [0.335, 0.143, 18.498], [9.307, 7.371, 19.236], [3.724, 3.995, 22.677], [7.223, 3.994, 22.686], [5.495, 5.16, 17.461], [1.98, 6.482, 24.45], [4.241, 0.8, 18.386], [0.22, 3.998, 22.689], [7.22, 2.521, 24.072], [0.853, 5.675, 17.554], [5.29, 0.08, 20.838], [8.97, 6.481, 24.457], [1.875, 7.432, 16.792], [3.924, 4.96, 20.054], [7.418, 3.633, 12.361], [1.678, 6.176, 15.075], [1.892, 5.133, 20.426], [1.974, 3.674, 24.498], [7.225, 1.269, 22.486], [7.18, 0.002, 20.226], [3.729, 6.523, 22.491], [0.213, 1.272, 22.491], [3.758, 4.496, 18.126], [5.474, 5.112, 22.974], [0.218, 9.244, 22.692], [7.224, 6.522, 22.495], [10.02, 2.908, 19.897], [3.72, 9.243, 22.685], [8.969, 3.673, 24.506], [0.448, 4.44, 15.723], [6.023, 1.538, 17.366], [3.722, 7.774, 24.078], [3.682, 1.333, 20.305], [0.221, 7.777, 24.085], [8.971, 5.114, 22.982], [1.973, 10.44, 20.836], [5.472, 1.23, 24.438], [7.221, 7.774, 24.082], [3.72, 1.268, 22.486], [7.408, 5.618, 18.42], [7.223, 9.241, 22.687], [5.472, 6.479, 24.451], [0.316, 1.054, 20.249], [0.219, 2.526, 24.076], [6.841, 8.494, 19.95], [5.472, 10.357, 22.969], [0.223, 6.524, 22.5], [8.969, 8.925, 24.51], [1.969, 10.361, 22.974], [5.468, 3.671, 24.498], [7.13, 6.578, 20.277], [2.819, 9.143, 16.481], [1.287, 3.143, 16.997], [8.573, 5.092, 20.737], [1.969, 1.234, 24.442], [8.969, 10.361, 22.975], [9.19, 6.368, 17.473], [1.974, 5.114, 22.976], [6.779, 10.296, 18.136], [8.967, 1.23, 24.449], [7.614, 7.585, 16.552], [5.711, 5.267, 20.947], [5.143, 0.178, 14.191], [6.427, 3.414, 17.836], [4.449, 3.08, 20.281], [7.518, 1.809, 19.416], [4.792, 8.712, 18.06], [8.781, 1.265, 13.394], [5.93, 4.761, 15.365], [5.708, 9.109, 15.586], [2.21, 0.922, 16.583], [5.135, 6.491, 18.993], [3.065, 10.447, 13.709], [10.284, 2.557, 11.862], [8.0, 4.884, 14.036], [7.991, 9.0, 14.301], [9.367, 5.718, 15.525], [4.718, 1.459, 15.866], [8.947, 9.64, 12.202], [9.05, 9.841, 17.161], [0.818, 7.796, 20.342], [10.235, 0.806, 15.604]]}, "structure_after_r2SCAN": {"cell_angstrom": [10.5, 10.5, 30.0], "elements": "O Si O Si O O Si Si O Si O Si O O O O Si O O O O Si Si O O O Si O O O O O Si O O O O Si O O O O Si O O Si Si Si O O O Si O O Si O O O O O O Si Si O O O O O Si Si Si Si O O O O O Hf O Hf O Hf O O O O Hf O O O Hf O O O Hf Hf O O O O O Hf O O O Hf O O O O O Hf Hf Hf Hf Hf Hf O O Hf O O O O Hf Hf O Hf O O Hf O Hf O O O O Hf Hf Hf O O O O Gd O O O Ac O O O Ac O O Ac Gd O O O Ac Ac Ac O", "tags": "11000111100000111010100001100110101010001001010000001100100111111111110012121112111122121221121111122122122212211212212221221212222211112212121111111111111111111111", "positions_angstrom": [[4.953, 3.349, 11.642], [6.43, 3.833, 11.116], [5.775, 4.204, 5.751], [0.482, 7.724, 6.395], [7.397, 4.171, 7.761], [2.814, 3.594, 10.129], [5.563, 0.292, 10.392], [6.817, 8.07, 14.967], [4.293, 6.488, 15.989], [7.151, 4.893, 6.314], [1.87, 5.605, 8.63], [2.647, 4.184, 8.64], [4.549, 8.046, 6.652], [10.038, 4.964, 7.626], [6.92, 2.915, 9.844], [1.468, 3.831, 13.798], [5.786, 6.831, 10.14], [0.224, 9.252, 5.85], [7.144, 7.881, 10.2], [6.677, 8.81, 7.765], [4.616, 1.532, 9.895], [1.114, 0.074, 6.303], [10.056, 5.0, 5.995], [2.691, 8.866, 8.556], [0.391, 0.531, 7.671], [9.27, 3.189, 14.702], [2.148, 5.307, 13.539], [0.072, 7.45, 7.97], [1.223, 1.496, 5.522], [10.288, 5.778, 10.153], [7.505, 1.261, 15.711], [8.544, 4.627, 5.49], [3.513, 8.788, 10.004], [0.797, 4.043, 5.514], [1.591, 5.929, 12.152], [3.434, 2.932, 5.806], [7.089, 10.487, 9.854], [5.918, 7.465, 7.284], [4.088, 4.281, 7.905], [10.306, 6.548, 5.512], [2.766, 1.671, 11.77], [8.363, 1.619, 7.856], [0.286, 5.98, 8.65], [9.635, 5.18, 12.55], [2.669, 10.062, 6.356], [4.899, 5.921, 14.59], [9.507, 0.617, 8.478], [7.537, 9.067, 9.111], [5.611, 6.534, 8.576], [2.092, 7.518, 6.343], [8.942, 9.605, 8.583], [4.738, 3.371, 6.708], [0.673, 0.352, 12.416], [9.772, 1.158, 9.998], [7.131, 2.637, 8.246], [1.788, 3.089, 7.768], [10.167, 7.769, 11.892], [5.706, 2.26, 7.479], [6.842, 6.506, 6.346], [6.12, 6.885, 13.974], [4.305, 7.42, 10.586], [8.838, 1.594, 14.792], [2.263, 0.17, 12.306], [6.23, 5.465, 10.875], [3.775, 5.496, 13.514], [2.677, 9.516, 11.179], [5.688, 0.221, 11.968], [4.836, 9.597, 9.602], [3.793, 2.522, 10.875], [0.02, 6.246, 11.734], [1.808, 2.898, 6.13], [3.081, 8.616, 6.99], [9.375, 4.07, 17.59], [1.83, 8.675, 24.163], [-0.034, 7.784, 16.899], [5.33, 8.673, 24.159], [1.774, 2.017, 19.292], [0.801, 3.709, 18.632], [9.002, 10.139, 20.488], [3.58, 2.276, 23.726], [2.515, 7.277, 18.543], [8.012, 3.503, 18.983], [0.213, -0.111, 18.224], [9.025, 7.097, 19.123], [3.583, 3.745, 22.335], [7.082, 3.744, 22.344], [5.39, 5.007, 17.187], [1.838, 6.232, 24.108], [4.141, 0.628, 18.132], [0.079, 3.748, 22.347], [7.079, 2.271, 23.73], [0.742, 5.461, 17.404], [5.14, -0.132, 20.522], [8.829, 6.231, 24.115], [1.842, 7.187, 16.67], [3.778, 4.852, 19.737], [7.531, 3.615, 12.239], [1.618, 5.996, 14.933], [1.756, 4.841, 20.188], [1.833, 3.424, 24.155], [7.084, 1.019, 22.144], [7.044, -0.199, 19.952], [3.588, 6.273, 22.149], [0.072, 1.022, 22.149], [3.643, 4.384, 17.819], [5.332, 4.862, 22.632], [0.077, 8.994, 22.35], [7.083, 6.272, 22.153], [9.822, 2.612, 19.533], [3.578, 8.993, 22.343], [8.828, 3.423, 24.163], [0.356, 4.298, 15.563], [5.922, 1.39, 17.23], [3.581, 7.524, 23.736], [3.537, 1.161, 20.01], [0.08, 7.527, 23.743], [8.83, 4.864, 22.639], [1.837, 10.195, 20.525], [5.331, 0.98, 24.095], [7.08, 7.524, 23.74], [3.579, 1.018, 22.144], [7.311, 5.408, 18.117], [7.082, 8.991, 22.345], [5.331, 6.229, 24.109], [0.184, 0.817, 19.931], [0.078, 2.276, 23.733], [6.653, 8.295, 19.711], [5.331, 10.107, 22.626], [0.082, 6.274, 22.158], [8.828, 8.675, 24.167], [1.828, 10.111, 22.632], [5.327, 3.421, 24.156], [7.005, 6.385, 19.958], [2.66, 8.934, 16.391], [1.186, 2.965, 16.771], [8.426, 4.806, 20.443], [1.828, 0.984, 24.1], [8.828, 10.111, 22.633], [9.093, 6.178, 17.308], [1.833, 4.864, 22.633], [6.732, 10.114, 17.894], [8.826, 0.98, 24.106], [7.508, 7.389, 16.285], [5.576, 5.016, 20.629], [5.221, 0.216, 14.082], [6.31, 3.279, 17.571], [4.22, 2.924, 19.93], [7.24, 1.647, 19.155], [4.7, 8.561, 17.919], [8.604, 1.252, 13.224], [5.835, 4.682, 15.113], [5.607, 9.032, 15.441], [2.171, 0.763, 16.276], [5.111, 6.307, 18.722], [3.04, 10.47, 13.71], [10.161, 2.696, 11.893], [7.893, 4.972, 13.938], [7.878, 8.911, 14.107], [9.364, 5.651, 15.372], [4.641, 1.474, 15.709], [8.966, 9.716, 12.018], [8.95, 9.661, 16.817], [0.646, 7.649, 20.0], [10.091, 0.755, 15.389]]}, "run_times": ["melt and quench of 2 cells with the learned potential PET-MAD, 64 runs (164 atoms): 2,941 to 5,178 s each on 4 vCPUs (AMD EPYC, Intel Xeon).", "r²SCAN relaxation in VASP, 128 runs (164 atoms): 1,108 to 4,688 s each on 16 vCPUs (AMD EPYC, Intel Xeon).", "HSE06 single point in VASP, 4 runs (164 atoms): 1,620 to 2,258 s each on 16 vCPUs (AMD EPYC, Intel Xeon)."]}